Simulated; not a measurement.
{"formula": "IrGa", "space_group": "Pm-3m", "property": "phonon-limited electrical resistivity", "method": {"name": "An attempt at harmonic phonons and their coupling to the electrons by linear response in r²SCAN, without spin–orbit coupling, and then at the Boltzmann equation, whose result our own script scales to the converged plasma energy", "program": "dft", "known_error": "In our tests, several metals that have been made had an imaginary phonon in PBEsol, and of the 48 that didn't, three had one in r²SCAN."}, "notes": ["The DFT code relaxed the crystal again in r²SCAN, where its volume is the same. Linear response gave its harmonic phonons and their coupling to the electrons, on a mesh that stands for a supercell 21 Å wide. The electrons' smearing of 0.4 eV, with which the phonons were calculated, can hide a weak charge-density wave. For the sums over the Fermi surface, the phonons and their coupling were interpolated onto a much denser mesh.", "Spin–orbit coupling is left out, which may matter with Ir.", "The remaining notes are on the crystal's structure and ground state.", "A real form can lie above another if it is made at high pressure or temperature. DFT can also misrank two forms, as r²SCAN puts rutile above anatase, and hcp Co above bcc."], "caution": "Some of these results are doubtful; see the notes after them.", "values": {"resistivity_300K_microohm_cm": null}, "structure": {"cell": {"a": 3.026}, "sites": [["Ir", "1a", 0, 0, 0], ["Ga", "1b", 0.5, 0.5, 0.5]], "relaxed_in": "r²SCAN", "starting_structure": "a measured one from the Crystallography Open Database"}, "ground_state": {"method": "r²SCAN", "program": "dft", "energy_above_hull_meV_per_atom": 11, "magnetic_order": "none"}, "notes_on_the_results": {"notes": ["No value is given. Its phonons are real at the calculated wavevectors but come out imaginary between them, as they do in a crystal that is nearly unstable, or on a mesh that is too coarse. One such is 0.3i meV, which may be a real instability or the interpolation's fault. There were 6 runs, in which the phonons' mesh, the k-points and the Fermi surface's mesh stood for supercells of the following widths. At 13, 39 and 103 Å, some phonons came out imaginary between the calculated wavevectors, and λ was 0.21. At 15, 45 and 115 Å, the same happened. At 17, 34 and 111 Å, some phonons came out imaginary between the calculated wavevectors. At 21, 42 and 115 Å, some phonons came out imaginary between the calculated wavevectors, and λ was 0.22. At 26, 52 and 115 Å, some phonons came out imaginary between the calculated wavevectors. At 30, 60 and 111 Å, the same happened. No larger mesh was tried, by our limits on a calculation's memory and time. The last run that gave numbers is the one at 21, 42 and 115 Å.", "The run's numbers follow all the same. They may be far off.", "By the Boltzmann equation, phonons give a perfect crystal 11.9 μΩ cm at 300 K.", "Carriers, in r²SCAN: a plasma energy of 4.87 eV, 0.23 states per eV per atom at the Fermi level, and a root mean square speed of 0.74 × 10⁶ m/s. The density of states is averaged over much less than 0.1 eV, and a mean over that range differs from it.", "Scattering: λ = 0.22, and λ_tr = 0.24 with each collision counted by how much it turns the current. Half of λ_tr comes from phonons under 9.4 meV. The lifetime, by Drude's formula, is 17.3 fs.", "In μΩ cm, the resistivity is 1207 λ_tr over the square of the plasma energy in eV, times 0.98 for how fully 300 K excites the phonons, and times 0.98 for the rest: the current favours the states that scatter least, and the bands change within kT of the Fermi level. With only the temperature and the phonons' excitation changed, as in Ziman's formula, it rises by 0.346% per K at 300 K, and falls to 2.46 μΩ cm at 77 K, where that formula errs high. Half of the resistivity at 77 K comes from phonons under 8.7 meV.", "The mean free path, weighted by the current, is 20.0 nm. A square wire 8 nm wide along an edge of the cubic cell would have 41.3 μΩ cm, if its walls scatter every electron diffusely. Wires in other directions may differ: in our two tests on cubic metals, they gave up to 7% more in NiAl, and about twice as much in ReO₃.", "By Drude's formula, the resistivity is scaled from the plasma energy on the Fermi surface's mesh to the converged one. The mean free path isn't scaled, and its change with the mesh isn't given. With an eighth of the points on the mesh for the Fermi surface, the resistivity comes out within 1%, and the wire's differs by under 1%. The full mesh's density of states is within 3% of the converged one. These numbers are from the run at 21, 42 and 115 Å. The usual correction of the interpolated phonons, from a finer mesh of k-points, couldn't be had, so they are interpolated plainly, which can put λ a fifth or more off.", "The remaining notes are on the crystal's structure and ground state.", "The crystal lies 11 meV per atom above another structure of this formula, one built by analogy with a form of ZrIr, in space group C2/m."]}, "run_times": {"this_property": ["r²SCAN single point (2 atoms, 500 k-points): 4 s on 4 vCPUs (AMD EPYC).", "r²SCAN relaxation, 2 runs (2 atoms): 6 s (3,456 k-points, 2 steps) and 10 s (8,788 k-points, 4 steps) on 4 vCPUs (AMD EPYC).", "r²SCAN DFPT electron–phonon coupling with its ground state, Boltzmann resistivity and Eliashberg equations, 2 runs (2 atoms): 1.8 min (15×15×15 k-mesh, 5×5×5 q-mesh, 38×38×38 fine k- and q-mesh) and 2.4 min (1,458 k-points, 54-point q-mesh, 27,648-point fine k- and q-mesh) on 16 vCPUs (AMD EPYC).", "r²SCAN DFPT electron–phonon coupling with its ground state, Boltzmann resistivity and Eliashberg equations (2 atoms, 14×14×14 k-mesh, 7×7×7 q-mesh, 38×38×38 fine k- and q-mesh): 2.0 min on 60 vCPUs (Intel Xeon).", "r²SCAN DFPT electron–phonon coupling with its ground state, Boltzmann resistivity and Eliashberg equations, completed despite an imaginary phonon (2 atoms, 1,024 k-points, 128-point q-mesh, 35,152-point fine k- and q-mesh): 1.8 min on 16 vCPUs (AMD EPYC).", "r²SCAN DFPT electron–phonon coupling with its ground state, Boltzmann resistivity and Eliashberg equations, completed despite an imaginary phonon, 2 runs (2 atoms): 1.8 min (4,000 k-points, 500-point q-mesh, 42,592-point fine k- and q-mesh) and 3.5 min (5,488 k-points, 686-point q-mesh, 35,152-point fine k- and q-mesh) on 60 vCPUs (AMD EPYC).", "Together these used 8.9 vCPU-hours."]}}